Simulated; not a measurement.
{"film": "organosilicate glass (SiCOH) with two methyl groups to three Si", "guest": "Ni", "charge": "0", "method": "Plane-wave PAW DFT in our DFT code, at Γ, in fixed periodic cells with one added atom of the guest. Many starts were proposed by a learned potential, and r²SCAN found every structure here, with a cutoff of 330 eV, coarse grids and a held total spin. Energies are single points at those structures, with a free spin and the program's search for lower electronic states, in r²SCAN, r²SCAN+rVV10 and PBEsol at 570 eV, and in HSE06 and DD-PBE0 at 510 eV. (The cutoffs are smooth, and the program's warnings quote their upper ends, 10% higher.) Another method may prefer another site, spin or path than r²SCAN's. DD-PBE0 is PBE0 with 1/ε∞ of exact exchange, here 0.48. A full shell with a wide gap was tested for a magnetic state only in r²SCAN. There is no spin–orbit coupling, and no thermal or zero-point term. A cell's highest filled and lowest empty Kohn–Sham levels are given where they lie at the guest, shifted for its images, which can put them outside the gap.", "cells": "The film is modelled by 5 periodic cells, with no surface, which were chosen from 12 for a low energy and a wide gap. Each was built from chosen groups, with no dangling bond, by Wooten, Winer and Weaire's bond switching on our own rough springs, at a chosen 1.45 g/cm³, so its chemistry is assumed, and a deposited film has more defects. The learned potential PET-MAD-S 1.6 then relaxed each, with or without a brief anneal, and kept whichever of 50 or more local disturbances lowered it, and r²SCAN+rVV10 relaxed it to zero stress. This record uses 4 of them.", "check_against_measurements": "This film and charge haven't been checked. In the method's main check, which it missed, singly charged ions' barriers in SiO₂ and As₂Se₃ were about a quarter too low. Six looser comparisons were from 56% too low to 31% too high, and four disputed or doubtful measurements were missed by factors of 2 to 9.", "known_errors": "Cells' barriers scatter by a median 21% of their mean. A missed chain leaves a barrier too high, and a missed site too low. Searched twice as hard from another seed, 11 barriers under 2.8 eV moved by a mean of 7% (37% at worst). Higher ones are usually too high: 11 moved by a mean of 12% (39% at worst), mostly downwards. The RPA, at r²SCAN's structures, differed from 113 full shells' barriers by a mean of 4%, and VASP's r²SCAN from 14 barriers by 1%. In cells four times as large, 9 barriers at charge +1 moved by a mean of 1.4%, and 3 other saddles weren't found again. Real films have rarer and deeper traps, and other defects, than a few small cells do.", "film_alone": {"atoms_in_a_cell": {"Si": 27, "C": 18, "O": 45, "H": 54}, "density_g_per_cm3": 1.6, "r²SCAN_permittivity_at_Γ_as_a_median_of_three_cells": {"static": 3.08, "optical": 2.09}, "gap_at_Γ_eV": {"r²SCAN": 6.3, "r²SCAN+rVV10": 6.16, "PBEsol": 5.66, "HSE06": 7.13, "DD-PBE0": 9.95}}, "definitions": "A cell's barrier is the highest top on the lowest chain of hops found that takes the guest from its lowest site to a site at least 10 Å away, and counts from the lowest site. The search, in r²SCAN, pulled the guest from the low sites in many directions, ran elastic bands between some of them, converged the saddles that mattered, and relaxed to both sides of each. The other methods were run only at the first site and r²SCAN's one or two highest tops, so they can miss their own highest. It's that atom's own barrier, with no field and no other defect. The charge is the whole cell's, and the barrier has no correction for its images. The film's strain energy is that of its atoms as they stand, with the guest taken away, over the untouched film. Its lasting change compares the last site with the first, each emptied and relaxed. Two of the film's atoms count as bonded up to 0.33 Å over their covalent radii's sum, unless both are Si, Ge, B or P and they share two or more N, O or C neighbours. A bond is listed as broken or made only if their distance also changes by over 0.5 Å, and a metal's contacts with metals, Si or Ge aren't listed.", "this_charge's_mean_energy_over_the_stablest_at_mid-gap_eV": {"r²SCAN": 0.22, "HSE06": 1.06}, "mean_barrier_eV": {"r²SCAN": 1.4, "r²SCAN+rVV10": 1.41, "PBEsol": 1.21, "HSE06": 1.24, "DD-PBE0": 1.29}, "methods_spread_percent_of_r²SCAN's": 14, "methods_agree_on_the_cells'_order": false, "rates": {"about": "log₁₀ of the rate a second of such a move, from each method's mean barrier, with an assumed prefactor of 10¹³ a second, no field, and the film and the charge unchanged. An error of 0.2 eV is 1.5 powers of ten at 400 °C.", "100 °C": {"r²SCAN": -5.9, "r²SCAN+rVV10": -6.0, "PBEsol": -3.3, "HSE06": -3.7, "DD-PBE0": -4.4, "r²SCAN's_slowest_and_fastest_cells": [-10.5, -0.8]}, "400 °C": {"r²SCAN": 2.5, "r²SCAN+rVV10": 2.4, "PBEsol": 3.9, "HSE06": 3.7, "DD-PBE0": 3.3, "r²SCAN's_slowest_and_fastest_cells": [-0.1, 5.4]}}, "by_cell": {"cell 1": {"search": "189 pulls and 8 bands met 171 sites and 12 converged saddles, in 8,627 force calls, of which the last 4,453 gained little or nothing.", "barrier_eV": {"r²SCAN": 1.69, "r²SCAN+rVV10": 1.71, "PBEsol": 1.47, "HSE06": 1.58, "DD-PBE0": 1.87}, "r²SCAN": {"lowest_site": {"film's_bonds_changed": {"broken": {"C–H": 1}}, "neighbours_Å": "H 1.42, C 1.89, O 2.00, O 2.11", "guest's_Bader_charge_e": 0.5, "cell's_moment_μB": 0, "highest_filled_level": {"over_the_film's_valence_edge_eV": 3.34, "share_on_the_guest": 0.87}, "lowest_empty_level": {"over_the_film's_valence_edge_eV": 6.03, "share_on_the_guest": 0.39}, "film's_strain_energy_eV": 4.48, "atoms_within_3.6_Å_of_the_guest_xyz": "H 0.90 0.54 -0.96; C 0.57 1.45 1.07; O -0.88 -1.32 -1.22; O -1.07 -0.59 1.72; H 0.27 2.38 0.61; H 1.64 1.48 1.28; Si -0.47 0.83 2.41; H 2.19 -1.31 1.01; H -1.49 1.88 -1.52; Si -1.40 -0.37 -2.50; Si -0.70 -2.89 -0.79; C -2.22 1.17 -1.92; Si -1.94 -1.97 1.74; H -2.97 0.96 -1.15; O -1.28 -3.01 0.72; O -0.10 -0.05 -3.39; O 0.85 -3.31 -0.78; C 2.25 -2.28 1.50; H 1.48 -2.32 2.27"}, "highest_top": {"distance_from_the_lowest_site_Å": 5.8, "film's_bonds_changed_since_then": {"made": {"C–H": 1}}, "neighbours_Å": "H 1.66, H 1.76, H 1.98, H 1.99, O 2.43, Si 2.58", "guest's_Bader_charge_e": 0.28, "cell's_moment_μB": 0, "highest_filled_level": {"over_the_film's_valence_edge_eV": 4.67, "share_on_the_guest": 0.87}, "film's_strain_energy_eV": 0.6, "atoms_within_3.6_Å_of_the_guest_xyz": "H 0.85 -1.28 0.63; H -1.17 0.93 0.93; H -0.58 -0.57 1.81; H -0.99 -1.68 -0.42; C -1.30 0.28 1.86; C 1.99 -1.16 0.41; O 1.82 1.59 -0.25; O -0.61 0.51 -2.37; Si 2.45 0.17 -0.78; C -1.70 -1.85 -1.26; Si -2.03 -0.24 -2.09; H -2.31 -0.11 1.80; H 2.46 -1.00 1.38; O 1.94 -0.13 -2.30; H 2.30 -2.13 0.03; O -2.95 0.74 -1.18; Si 0.75 0.40 -3.29; Si 1.96 2.63 0.99; H -1.24 -2.58 -1.93; H -2.60 -2.29 -0.84"}, "hops": [{"top_eV": 0.76, "neighbours_at_the_top_Å": "H 1.42, H 1.81, C 1.86", "next_site_eV": 0.23, "neighbours_there_Å": "H 1.42, H 1.77, C 1.89, H 1.96, O 2.20", "guest_moves_Å": 3.0, "film's_largest_move_Å": 2.7, "lesser_sites_passed": 1}, {"top_eV": 1.15, "neighbours_at_the_top_Å": "H 1.41, H 1.84, C 1.86, H 1.99, H 2.11", "next_site_eV": 0.53, "neighbours_there_Å": "H 1.42, H 1.77, H 1.85, C 1.87, H 2.01", "guest_moves_Å": 3.2, "film's_largest_move_Å": 3.5, "lesser_sites_passed": 6}, {"top_eV": 1.49, "neighbours_at_the_top_Å": "H 1.64, H 1.75, H 1.82, H 1.88, H 2.03", "next_site_eV": 0.83, "neighbours_there_Å": "H 1.66, H 1.68, H 1.72, H 1.77", "guest_moves_Å": 2.4, "film's_largest_move_Å": 1.8, "lesser_sites_passed": 1}, {"top_eV": 1.69, "top_is": "the highest point of a pull or a band, as no saddle converged", "neighbours_at_the_top_Å": "H 1.66, H 1.76, H 1.98, H 1.99, O 2.43, Si 2.58", "next_site_eV": 0.79, "neighbours_there_Å": "O 1.81, O 1.93, Si 2.22", "guest_moves_Å": 3.8, "film's_largest_move_Å": 2.1, "lesser_sites_passed": 2}, {"top_eV": 1.68, "top_is": "the highest point of a pull or a band, as no saddle converged", "neighbours_at_the_top_Å": "O 1.92, H 2.13, O 2.19, O 2.25", "next_site_eV": 0.49, "neighbours_there_Å": "H 1.52, O 1.91", "guest_moves_Å": 2.2, "film's_largest_move_Å": 2.0, "lesser_sites_passed": 1}, {"top_eV": 1.22, "top_is": "the highest point of a pull or a band, as no saddle converged", "neighbours_at_the_top_Å": "H 1.48", "next_site_eV": 0.61, "neighbours_there_Å": "H 1.43, H 1.83, C 1.91, O 2.32", "guest_moves_Å": 2.4, "film's_largest_move_Å": 1.9, "lesser_sites_passed": 2}], "film's_bonds_changed_at_the_end": {"broken": {"C–H": 1}, "made": {"C–H": 1}}, "lasting_change_in_the_film_eV": 0.0}}, "cell 2": {"search": "318 pulls and 18 bands met 187 sites and 34 converged saddles, in 13,527 force calls, of which the last 3,968 gained little or nothing.", "barrier_eV": {"r²SCAN": 1.02, "r²SCAN+rVV10": 0.98, "PBEsol": 0.89, "HSE06": 1.04, "DD-PBE0": 1.09}, "r²SCAN": {"lowest_site": {"film's_bonds_changed": {"broken": {"Si–C": 1}}, "neighbours_Å": "C 1.85, O 2.01, Si 2.12", "guest's_Bader_charge_e": -0.12, "cell's_moment_μB": 0, "highest_filled_level": {"over_the_film's_valence_edge_eV": 3.14, "share_on_the_guest": 0.91}, "lowest_empty_level": {"over_the_film's_valence_edge_eV": 5.84, "share_on_the_guest": 0.42}, "film's_strain_energy_eV": 3.74, "atoms_within_3.6_Å_of_the_guest_xyz": "C 1.00 1.23 0.96; O -1.19 -1.19 -1.09; Si 1.20 -1.58 0.74; H 0.32 2.10 0.98; H 1.90 1.50 0.40; H 1.28 1.00 1.99; H -2.06 1.42 0.64; Si -2.62 -0.80 -0.33; C -2.70 1.04 -0.16; O 0.67 -2.86 -0.19; Si -0.30 -2.57 -1.47; H -2.43 1.54 -1.09; O 2.81 -1.47 0.52; O 1.04 -2.03 2.30; O -2.64 -1.61 1.06; H 1.19 -1.34 -2.97"}, "highest_top": {"distance_from_the_lowest_site_Å": 4.8, "film's_bonds_changed_since_then": {"made": {"Si–C": 1}}, "neighbours_Å": "H 1.56, H 1.68, O 2.16, O 2.32", "guest's_Bader_charge_e": 0.25, "cell's_moment_μB": 0, "highest_filled_level": {"over_the_film's_valence_edge_eV": 4.59, "share_on_the_guest": 0.77}, "film's_strain_energy_eV": 0.45, "atoms_within_3.6_Å_of_the_guest_xyz": "H 0.73 1.37 -0.02; H -0.15 0.59 1.56; C 0.45 1.49 1.16; O -0.88 -1.97 0.14; O -0.43 -0.87 -2.11; H 1.44 -1.95 -0.90; H -0.19 2.37 1.20; Si -1.56 -1.79 -1.34; H 1.01 -1.41 2.69; Si -0.33 -2.97 1.32; O -2.92 -0.92 -1.16; H 2.01 -2.18 1.45; Si 2.00 1.69 2.11; C 1.19 -2.34 2.15; H 1.94 2.02 -2.09"}, "hops": [{"top_eV": 0.47, "neighbours_at_the_top_Å": "C 1.83, Si 2.12, O 2.41", "next_site_eV": 0.16, "neighbours_there_Å": "C 1.83, O 1.99, Si 2.13", "guest_moves_Å": 1.1, "film's_largest_move_Å": 1.6}, {"top_eV": 0.59, "neighbours_at_the_top_Å": "C 1.83, Si 2.11, O 2.31, O 2.40", "next_site_eV": 0.28, "neighbours_there_Å": "C 1.84, O 2.07, Si 2.12", "guest_moves_Å": 0.9, "film's_largest_move_Å": 1.8, "lesser_sites_passed": 2}, {"top_eV": 0.76, "neighbours_at_the_top_Å": "H 1.44, O 1.97", "next_site_eV": 0.31, "neighbours_there_Å": "H 1.42, H 1.77, C 1.90, O 2.14", "guest_moves_Å": 1.8, "film's_largest_move_Å": 2.0, "lesser_sites_passed": 3}, {"top_eV": 1.0, "neighbours_at_the_top_Å": "H 1.53, H 1.76, H 1.92, O 2.13", "next_site_eV": 0.61, "neighbours_there_Å": "H 1.61, H 1.71, O 1.93", "guest_moves_Å": 1.2, "film's_largest_move_Å": 2.0}, {"top_eV": 1.02, "neighbours_at_the_top_Å": "H 1.56, H 1.68, O 2.16, O 2.32", "next_site_eV": 0.21, "neighbours_there_Å": "H 1.84, C 1.84, H 1.90, Si 2.12", "guest_moves_Å": 4.4, "film's_largest_move_Å": 1.8, "lesser_sites_passed": 2}, {"top_eV": 0.94, "neighbours_at_the_top_Å": "H 1.63, H 1.68, H 1.79, O 1.97", "next_site_eV": 0.37, "neighbours_there_Å": "H 1.43, C 1.88, O 2.12, O 2.14", "guest_moves_Å": 2.2, "film's_largest_move_Å": 1.6, "lesser_sites_passed": 2}], "film's_bonds_changed_at_the_end": {"broken": {"C–H": 1}, "made": {"Si–C": 1}}, "lasting_change_in_the_film_eV": 0.0}}, "cell 3": {"search": "9 paths that a learned potential proposed, 241 pulls (13 of them drawing together atoms of the film that had lost a bond) and 11 bands met 211 sites and 69 converged saddles, in 15,636 force calls, of which the last 4,298 gained little or nothing.", "barrier_eV": {"r²SCAN": 1.12, "r²SCAN+rVV10": 1.16, "PBEsol": 0.87, "HSE06": 1.04, "DD-PBE0": 1.17}, "r²SCAN": {"lowest_site": {"film's_bonds_changed": {"broken": {"Si–C": 1}}, "neighbours_Å": "C 1.86, O 2.03, Si 2.09, O 2.23", "guest's_Bader_charge_e": -0.11, "cell's_moment_μB": 0, "highest_filled_level": {"over_the_film's_valence_edge_eV": 3.35, "share_on_the_guest": 0.9}, "film's_strain_energy_eV": 3.7, "atoms_within_3.6_Å_of_the_guest_xyz": "C -1.41 -0.01 1.22; O 1.64 0.02 -1.20; Si 0.55 1.79 0.93; O -0.05 -1.83 -1.27; H -2.28 -0.32 0.63; H -1.17 -0.80 1.94; H -1.72 0.87 1.78; H -1.25 1.37 -2.01; Si 1.39 -1.41 -1.99; O 1.77 2.39 -0.07; Si 2.19 1.57 -1.40; O 1.24 1.56 2.40; O -0.48 3.04 1.15; Si -0.80 -3.28 -1.00; H -1.50 -2.98 1.32; C -1.18 1.37 -3.10; H -1.03 0.34 -3.43"}, "highest_top": {"distance_from_the_lowest_site_Å": 5.9, "film's_bonds_changed_since_then": {"made": {"Si–C": 1}}, "neighbours_Å": "H 1.58, H 1.70, H 1.77, H 2.13, Si 2.40", "guest's_Bader_charge_e": 0.22, "cell's_moment_μB": 0, "highest_filled_level": {"over_the_film's_valence_edge_eV": 3.85, "share_on_the_guest": 0.78}, "film's_strain_energy_eV": 0.58, "atoms_within_3.6_Å_of_the_guest_xyz": "H -0.54 0.72 -1.30; H -0.48 0.99 1.30; H -0.38 -1.60 -0.66; C 0.53 0.99 -1.71; H 0.69 -0.31 1.99; C 0.30 0.72 2.10; H -0.62 -1.95 1.14; Si 2.13 0.84 -0.74; C -0.89 -2.25 0.11; O 2.51 -0.71 -0.34; H 0.59 0.47 -2.67; H 0.42 2.06 -1.91; H -1.96 -2.14 -0.01; O 2.29 1.90 0.49; H -0.27 0.74 3.04; Si 1.71 1.91 2.00; H -1.96 2.56 0.71"}, "hops": [{"top_eV": 0.84, "neighbours_at_the_top_Å": "H 1.44, H 1.61", "next_site_eV": 0.38, "neighbours_there_Å": "H 1.41, C 1.89, O 2.06, O 2.19", "guest_moves_Å": 2.7, "film's_largest_move_Å": 1.7, "lesser_sites_passed": 3}, {"top_eV": 1.12, "neighbours_at_the_top_Å": "H 1.58, H 1.70, H 1.77, H 2.13, Si 2.40", "next_site_eV": 0.36, "neighbours_there_Å": "H 1.76, C 1.85, H 2.11, Si 2.13", "guest_moves_Å": 4.5, "film's_largest_move_Å": 2.5, "lesser_sites_passed": 6}, {"top_eV": 0.93, "neighbours_at_the_top_Å": "H 1.46, H 1.55, O 2.11", "next_site_eV": 0.43, "neighbours_there_Å": "H 1.42, H 1.71, C 1.90, O 2.06", "guest_moves_Å": 2.2, "film's_largest_move_Å": 3.4, "lesser_sites_passed": 5}, {"top_eV": 0.98, "neighbours_at_the_top_Å": "H 1.51, H 1.59, H 2.12, Si 2.49", "next_site_eV": 0.43, "neighbours_there_Å": "H 1.42, H 1.71, C 1.91, O 2.06", "guest_moves_Å": 0.0, "film's_largest_move_Å": 2.8, "lesser_sites_passed": 3}, {"top_eV": 1.08, "neighbours_at_the_top_Å": "H 1.41, C 1.87, O 2.20", "next_site_eV": 0.6, "neighbours_there_Å": "H 1.42, C 1.88, O 2.13, O 2.18", "guest_moves_Å": 2.7, "film's_largest_move_Å": 4.1, "lesser_sites_passed": 2}, {"top_eV": 1.08, "neighbours_at_the_top_Å": "H 1.65, H 1.69, H 1.71, O 2.05", "next_site_eV": 0.51, "neighbours_there_Å": "H 1.42, H 1.88, C 1.89, H 1.90, H 1.92, H 2.00", "guest_moves_Å": 3.8, "film's_largest_move_Å": 1.9, "lesser_sites_passed": 4}], "film's_bonds_changed_at_the_end": {"broken": {"C–H": 1}, "made": {"Si–C": 1}}, "lasting_change_in_the_film_eV": 0.06}}, "cell 4": {"search": "8 paths that a learned potential proposed, 122 pulls (6 of them drawing together atoms of the film that had lost a bond) and 11 bands met 166 sites and 37 converged saddles, in 9,106 force calls, of which the last 3,669 gained little or nothing.", "barrier_eV": {"r²SCAN": 1.74, "r²SCAN+rVV10": 1.78, "PBEsol": 1.61, "HSE06": 1.31, "DD-PBE0": 1.02}, "r²SCAN": {"lowest_site": {"film's_bonds_changed": {"broken": {"C–H": 1}}, "neighbours_Å": "H 1.42, C 1.90, O 1.99, O 2.10", "guest's_Bader_charge_e": 0.52, "cell's_moment_μB": 0, "highest_filled_level": {"over_the_film's_valence_edge_eV": 3.45, "share_on_the_guest": 0.89}, "lowest_empty_level": {"over_the_film's_valence_edge_eV": 6.08, "share_on_the_guest": 0.32}, "film's_strain_energy_eV": 4.52, "atoms_within_3.6_Å_of_the_guest_xyz": "H 0.97 -0.32 -0.99; C 1.10 -1.03 1.16; O -1.16 1.11 -1.18; O -1.20 0.25 1.71; H 2.04 -0.53 1.39; H 1.32 -2.03 0.77; Si -0.22 -0.93 2.39; Si -0.33 2.55 -1.29; O -2.36 -1.20 -1.58; Si -2.12 0.25 -2.25; H 0.44 -2.10 -2.31; H 1.44 1.64 2.29; H 2.06 2.00 -1.38; O -0.27 3.19 0.18; O -1.44 -3.04 0.05; C 1.32 2.36 -2.08; Si -2.27 1.39 2.24; H 1.25 1.64 -2.89; Si -1.76 -2.72 -1.51; O -1.15 -2.26 2.54"}, "highest_top": {"distance_from_the_lowest_site_Å": 3.4, "film's_bonds_changed_since_then": {"made": {"C–H": 1}}, "neighbours_Å": "H 1.60, H 1.68", "guest's_Bader_charge_e": 0.14, "cell's_moment_μB": 0.0, "guest's_Hirshfeld_moment_μB": 0.13, "highest_filled_level": {"over_the_film's_valence_edge_eV": 3.92, "share_on_the_guest": 0.85}, "lowest_empty_level": {"over_the_film's_valence_edge_eV": 5.08, "share_on_the_guest": 0.52}, "film's_strain_energy_eV": 0.26, "atoms_within_3.6_Å_of_the_guest_xyz": "H -1.38 0.51 -0.63; H -1.03 -1.33 -0.01; C -1.76 -0.60 -0.51; H -0.75 1.05 2.25; H -1.92 -0.95 -1.53; H 1.65 1.92 -1.49; Si -3.29 -0.50 0.53; H 1.53 -3.03 0.96; C -0.46 1.39 3.25"}, "hops": [{"top_eV": 0.9, "neighbours_at_the_top_Å": "H 1.42, C 1.86, O 2.18", "next_site_eV": 0.3, "neighbours_there_Å": "H 1.42, H 1.70, C 1.90, O 2.08", "guest_moves_Å": 2.0, "film's_largest_move_Å": 1.1}, {"top_eV": 1.74, "neighbours_at_the_top_Å": "H 1.60, H 1.68", "next_site_eV": 0.54, "neighbours_there_Å": "H 1.42, C 1.92, O 2.13, O 2.15", "guest_moves_Å": 3.9, "film's_largest_move_Å": 1.9, "lesser_sites_passed": 5}, {"top_eV": 1.16, "neighbours_at_the_top_Å": "H 1.59, H 1.99, H 2.08, Si 2.25, O 2.26, O 2.44", "next_site_eV": 0.62, "neighbours_there_Å": "H 1.60, H 1.67, H 1.78, Si 2.35", "guest_moves_Å": 2.7, "film's_largest_move_Å": 3.1, "lesser_sites_passed": 3}, {"top_eV": 1.44, "neighbours_at_the_top_Å": "H 1.47, H 1.64, O 2.39, O 2.48, Si 2.58", "next_site_eV": 0.25, "neighbours_there_Å": "H 1.42, C 1.87, O 2.03, O 2.14", "guest_moves_Å": 2.3, "film's_largest_move_Å": 1.9, "lesser_sites_passed": 1}, {"top_eV": 1.24, "neighbours_at_the_top_Å": "H 1.67, H 1.74, H 1.81, H 1.95, O 2.06", "next_site_eV": 0.72, "neighbours_there_Å": "H 1.48, O 1.90", "guest_moves_Å": 3.6, "film's_largest_move_Å": 1.8, "lesser_sites_passed": 3}, {"top_eV": 1.35, "neighbours_at_the_top_Å": "H 1.77, H 1.77, H 1.78, H 1.95, O 2.16", "next_site_eV": 0.65, "neighbours_there_Å": "H 1.63, H 1.70, H 1.74, H 1.82", "guest_moves_Å": 2.2, "film's_largest_move_Å": 1.2, "lesser_sites_passed": 1}], "film's_bonds_changed_at_the_end": {"made": {"C–H": 1}}, "lasting_change_in_the_film_eV": 0.0}}}, "doubts": ["Some of these results are doubtful; see the notes after them."], "notes_on_the_results": {"doubts": ["The highest top in cell 1 is the highest point of a pull or a band, as no saddle converged, so it's rough, and more often too high than too low.", "At the highest top in cell 4, the state in DD-PBE0 has a moment of about 2 μB, but the structure was found with 0.", "At the highest top in cell 4, the program questions the state or energy in DD-PBE0 (changed_orbitals)."]}, "run_times": ["further relaxations at one charge, in r²SCAN at the searches' cutoff, in our DFT code, 4 runs (145 atoms): 1,401 to 4,023 s each on 16 vCPUs (AMD EPYC, AMD EPYC 9755, Intel Xeon).", "a stretch of the search for hops, in r²SCAN at the searches' cutoff, in our DFT code, 7 runs (145 atoms): 467 to 1,178 s each on one H100.", "single points in r²SCAN, with the search for lower states, in our DFT code, 14 runs (144 to 145 atoms): 66 to 1,413 s each on 8 vCPUs (AMD EPYC, AMD EPYC 9755, Intel Xeon, Intel Xeon 6975P-C, Intel Xeon Platinum 8375C).", "single points in r²SCAN, then r²SCAN+rVV10, then PBEsol, with the search for lower states, in our DFT code, 11 runs (145 atoms): 216 to 643 s each on 8 vCPUs (AMD EPYC, AMD EPYC 9755, Intel Xeon).", "single points in HSE06, then DD-PBE0, with the search for lower states, in our DFT code, 10 runs (145 atoms): 41 to 82 s each on one H100.", "single points in HSE06, then DD-PBE0, with the search for lower states, in our DFT code (145 atoms): 4,300 s on 16 vCPUs (Intel Xeon).", "relaxations of the film with the guest taken out, in r²SCAN at the searches' cutoff, in our DFT code, 4 runs (144 atoms): 244 to 780 s each on 4 vCPUs (AMD EPYC, AMD EPYC 9755, Intel Xeon).", "bands that could complete a lower chain, in r²SCAN at the searches' cutoff, in our DFT code (145 atoms): 63 s on one H100.", "searches for saddles and their ends with a learned potential, and not DFT, 4 runs (145 atoms): 769 to 1,132 s each on one shared H100.", "saddles from proposed paths, in r²SCAN at the searches' cutoff, in our DFT code, 2 runs (145 atoms): 237 to 287 s each on one H100."]}